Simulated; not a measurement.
{"property": "formation energy and charge levels of a defect in a 2D semiconductor or insulator", "host": "monolayer SnS₂ (1T)", "formula": "SnS2", "defect": "an interstitial of Mo inside the layer", "symbol": "Mo_i", "series": ["Interstitials in monolayer SnS₂, with what is put in changing", "Monolayers with Mo as an interstitial, with the host changing"], "method": "Plane-wave PAW DFT in our DFT code, on a free-standing monolayer that repeats only in its plane, with no symmetry and no vibrations. r²SCAN+rVV10 made 109 rough relaxations in a cell of 36 sites at one k-point, from different sites, remade bonds, random moves and net spins, and from the lowest neutral shapes among 120 relaxations in a learned potential. The search had no starts from the learned potential PET-MAD. In 3,051 other cases its starts gave a neutral form over 0.1 eV (4% of a typical gap) below the other first starts' in 1.0%, and such a form of another defect in 2.4%. That test covered only neutral states. r²SCAN+rVV10 relaxed the lowest few at each charge in the main cell of 108 sites at Γ, and HSE06, which has no dispersion here, relaxed the lowest few of those, and each charge's shape at the next. r²SCAN+rVV10 also tried HSE06's lowest. rev-vdW-DF2 relaxed only r²SCAN+rVV10's lowest, or failing that HSE06's. Each of these three functionals has its own lattice, which is held. Forces were brought under 0.025 eV/Å. The charges from −2 to +2 were tried. The screened hybrid is a single point on HSE06's structure. It is r²SCAN with a share of exact exchange that follows the sheet's calculated screening, from 13% at short range to 100% at long range. Spin–orbit coupling is only in the values that name it, which are single points with any moment along the normal. Each listed charge's lowest state in the main cell was tested by our DFT code's search for lower electronic states. A charged cell is corrected to a lone defect by our own form of the dielectric-slab correction (after Komsa and others, Phys. Rev. X 4, 031044), with r²SCAN+rVV10's static polarisabilities and the far atoms' potentials.", "lab_check_and_known_error": "This kind missed its lab check for levels, sites and ionisation energies, and passed it for the type of doping. The levels were measured by tunnelling in Mo and W dichalcogenides on substrates, while these sheets are free, and are themselves uncertain by 0.1 to 0.35 eV. With spin–orbit shifts added, HSE06's one-electron levels missed 21 measured depths by 0.30 eV on average (14% of the gap, against a mark of 10%), mostly by being shallower, and ordered 87% of clearly different pairs rightly. Its charge transition levels missed 12 by 0.29 eV (15%), the screened hybrid's by 0.27 (14%), and both ordered only 55% rightly. HSE06 had the measured type of doping in 24 of 26 cases, and the site, shape or spin in 10 of 14, some of them measured on thicker crystals, and two hosts' ionisation energies missed by 3% on average. Before doubtful measurements were set aside those were 25 of 29, 10 of 15 and, for three hosts, 6%. No formation energy was checked against a measurement. In r²SCAN+rVV10, and mostly in Mo and W dichalcogenides, a cell about twice as large moved formation energies and levels by 0.02 eV on average (under 1% of the mean energy or gap), though a shallow carrier's can move by 0.2. In that functional VASP repeated 49 formation energies to 0.02 eV on average (0.7% of their mean size), and 99 levels to under 0.01 eV (0.3% of the gap). In 59 cases from across this kind, a search with three times the starts found an HSE06 state that was over 0.1 eV lower (4% of a typical gap) at 10 of 195 charges, by up to 0.85 eV, though at none in a Mo or W dichalcogenide.", "definitions": "A defect counts as named while its guests stay near their sites and no other atom leaves its own by most of a bond. Other defects of the same atoms, such as swaps, weren't searched in full. Charge transition levels are thermodynamic, between the lowest shapes and spins found at each charge, and include the weakly screened energy of charging a sheet in vacuum. Of the band gaps, only the screened hybrid's and G₀W₀'s have that energy too, so a level just beyond another method's edge (a negative depth) can be inside a free sheet's gap. The screened hybrid's depths can be a few tenths of an eV too large, as its gap is mostly wider than G₀W₀'s and lacks spin–orbit coupling. A substrate or a dielectric would narrow the gap, and make donors and acceptors shallower. A carrier spreads over the cell if its mean weight on the outer half of the atoms is over 60% of that on all. A charge that is only such a carrier isn't counted, and a method that doesn't hold a charge has no value for its levels. A defect that is positive at mid-gap acts as a donor, and one that is negative as an acceptor, while a neutral one may still be a deep trap. There two charges are given where a level lies within 0.1 eV, and a neutral defect's spread carrier counts as given up. The screening length is 2π times the in-plane polarisability. One-electron levels are Kohn–Sham eigenvalues above that method's valence band, aligned by the far atoms with no charge correction. They're among the ten bands on either side of the last filled one, less those that spread over the cell. Without spin or spin–orbit coupling each holds two electrons. HSE06's solid reservoirs have r²SCAN+rVV10's cells, which are scaled to its own minimum unless they hold layers, chains or molecules. In a limit that is rich in one of the host's elements, the monolayer sets the other's, and no further compound is considered. A method in which the monolayer is unstable against its elements has no such limits. Heights count from the bent sheet, and nearest atoms are in Å from the defect's middle, with z along the normal. Moments are Hirshfeld's. A small v is a vacancy.", "notes": ["In HSE06 and r²SCAN+rVV10 neutral Mo_i is metastable, since the same atoms are lower as another defect, which is described at the end. No barrier between them was calculated, and no other neutral value is of that form.", "Mo_i(0) is counted, in r²SCAN+rVV10 and the runs that start from it, with a net spin of 0 μB.", "Mo_i(0) has another spin within 0.05 eV in HSE06, so its spin is undecided.", "In HSE06 the level to the charge -2 lies well inside the conduction band, and isn't listed.", "The charge +3 wasn't tried, and may be stable too."], "host_values": {"lattice_constants_Å": {"HSE06": [3.66], "r²SCAN+rVV10": [3.655], "rev-vdW-DF2": [3.683]}, "bonds_in_HSE06_Å": {"Sn–S": [2.56]}, "band_gap_eV": {"HSE06": 2.52, "screened hybrid": 3.58, "r²SCAN+rVV10": 1.95, "rev-vdW-DF2": 1.48, "r²SCAN+rVV10 with spin–orbit coupling": 1.96, "G₀W₀ from r²SCAN, on HSE06's structure": 3.38}, "valence_band_from_the_vacuum_eV": {"HSE06": -7.44, "screened hybrid": -8.03, "r²SCAN+rVV10": -7.11, "rev-vdW-DF2": -6.95, "r²SCAN+rVV10 with spin–orbit coupling": -7.11}, "static_screening_length_in_r²SCAN+rVV10_Å": 46.2, "carriers_trapped_by_the_perfect_sheet": {"about": "In the same cells and methods, the sheet with no defect was searched for a pair of holes or of electrons that traps itself, from joined atoms and broken bonds, and in HSE06 for a single carrier, from a few distortions. A positive depth means that they are lower trapped than in the band, and a negative one that the state is metastable. No barrier to trapping was calculated, and none of this was checked against a measurement.", "states": [{"carriers": "two holes", "structure_in_HSE06": "Of the host's atoms, these have drawn together: S–S from 3.66 to 2.11 Å. Of the host's atoms, these have drawn apart: S–Sn from 2.56 to 3.73 Å and S–Sn from 2.56 to 3.74 Å. The sheet bends by 0.2 Å across the cell.", "transition": "(+2/0)", "above_the_valence_band_eV": {"HSE06": 0.08, "screened hybrid": 0.51, "r²SCAN+rVV10": -0.37}}]}, "formation_energy_eV_per_formula_unit": {"HSE06": -1.36, "r²SCAN+rVV10": -1.38, "rev-vdW-DF2": -1.11}}, "formation_energy_when_neutral_eV": {"caution": "Some of these results are doubtful; see the notes after them.", "from bcc Mo": {"HSE06": 1.97, "r²SCAN+rVV10": 2.26, "rev-vdW-DF2": 1.64}, "notes_on_the_results": {"caution": ["At the charge 0, r²SCAN+rVV10 has another shape or spin than HSE06, and rev-vdW-DF2 starts from that. At the charge 0 the same atoms were 2.3 eV lower as another defect, in HSE06, which isn't counted."]}}, "energy_released_as_the_free_neutral_atom_joins_the_sheet_eV": {"HSE06": 3.3, "r²SCAN+rVV10": 3.73, "rev-vdW-DF2": 5.12}, "charge_with_the_Fermi_level_at_mid_gap": {"HSE06": "+1", "screened hybrid": "+1", "r²SCAN+rVV10": "+1", "rev-vdW-DF2": "+1 or 0"}, "charges_stable_within_the_gap": {"HSE06": [2, 1, 0], "screened hybrid": [2, 1, 0, -1]}, "charge_transition_levels": [{"transition": "(+2/+1)", "caution": "Some of these results are doubtful; see the notes after them.", "from_the_vacuum_eV": {"HSE06": -6.99, "screened hybrid": -7.12, "r²SCAN+rVV10": -6.96, "rev-vdW-DF2": -6.81, "r²SCAN+rVV10 with spin–orbit coupling": -6.96}, "above_the_valence_band_eV": {"HSE06": 0.45, "screened hybrid": 0.91, "r²SCAN+rVV10": 0.15, "rev-vdW-DF2": 0.14, "r²SCAN+rVV10 with spin–orbit coupling": 0.15}, "below_the_conduction_band_eV": {"HSE06": 2.08, "screened hybrid": 2.67, "r²SCAN+rVV10": 1.8, "rev-vdW-DF2": 1.35, "r²SCAN+rVV10 with spin–orbit coupling": 1.8}, "notes_on_the_results": {"caution": ["At the charge +2 the same atoms were 0.6 eV lower as another defect, in r²SCAN+rVV10's rough search, which isn't counted."]}}, {"transition": "(+1/0)", "caution": "Some of these results are doubtful; see the notes after them.", "from_the_vacuum_eV": {"HSE06": -5.81, "screened hybrid": -5.89, "r²SCAN+rVV10": -5.84, "rev-vdW-DF2": -6.11, "r²SCAN+rVV10 with spin–orbit coupling": -5.83}, "above_the_valence_band_eV": {"HSE06": 1.63, "screened hybrid": 2.14, "r²SCAN+rVV10": 1.28, "rev-vdW-DF2": 0.84, "r²SCAN+rVV10 with spin–orbit coupling": 1.28}, "below_the_conduction_band_eV": {"HSE06": 0.9, "screened hybrid": 1.45, "r²SCAN+rVV10": 0.68, "rev-vdW-DF2": 0.65, "r²SCAN+rVV10 with spin–orbit coupling": 0.68}, "notes_on_the_results": {"caution": ["At the charge 0, r²SCAN+rVV10 has another shape or spin than HSE06, and rev-vdW-DF2 starts from that. At the charge 0 the same atoms were 2.3 eV lower as another defect, in HSE06, which isn't counted."]}}, {"transition": "(0/-1)", "caution": "Some of these results are doubtful; see the notes after them.", "from_the_vacuum_eV": {"HSE06": -4.73, "screened hybrid": -4.72, "r²SCAN+rVV10": -4.84, "r²SCAN+rVV10 with spin–orbit coupling": -4.84}, "above_the_valence_band_eV": {"HSE06": 2.71, "screened hybrid": 3.3, "r²SCAN+rVV10": 2.27, "r²SCAN+rVV10 with spin–orbit coupling": 2.27}, "below_the_conduction_band_eV": {"HSE06": -0.19, "screened hybrid": 0.28, "r²SCAN+rVV10": -0.32, "r²SCAN+rVV10 with spin–orbit coupling": -0.32}, "notes_on_the_results": {"caution": ["At the charge 0, r²SCAN+rVV10 has another shape or spin than HSE06, and rev-vdW-DF2 starts from that. At the charge 0 the same atoms were 2.3 eV lower as another defect, in HSE06, which isn't counted."]}}], "agreement_of_the_methods": "HSE06, r²SCAN+rVV10 and rev-vdW-DF2 agree on the sign of the formation energy from the elements, and span 0.62 eV, or 27% of the largest. HSE06, screened hybrid, r²SCAN+rVV10 and rev-vdW-DF2 agree on its charge at mid-gap, though a level lies close to there. From the vacuum, the 4 functionals' (+2/+1) levels span 0.31 eV, or 12% of HSE06's gap. From the vacuum, the 4 functionals' (+1/0) levels span 0.30 eV, or 12% of HSE06's gap. From the vacuum, the 3 functionals' (0/-1) levels span 0.12 eV, or 5% of HSE06's gap.", "states": [{"charge": 2, "method": "HSE06", "net_spin_μB": 0, "structure": "One Mo lies 1.23 Å from the sheet's middle plane, in line with a site of S on the sheet's far side along the normal, with 4 S at 2.26 (×3) and 2.54 Å and 2 Sn at 2.71 Å. Of the host's atoms, these have drawn apart: S–Sn from 2.56 to 3.12 Å (×2) and S–Sn from 2.56 to 3.49 Å (×2). The sheet bends by 0.4 Å across the cell.", "Bader_charges_e": ["Mo +1.21"], "one_electron_levels_in_the_gap_eV": {"HSE06": ["0.52 (×2): filled, 62% on S, 22% on Mo, 17% on Sn", "2.21: empty, 58% on S, 29% on Sn, 13% on Mo", "2.35: empty, 57% on S, 24% on Sn, 19% on Mo"], "r²SCAN+rVV10 with spin–orbit coupling": ["0.44 (×4): filled", "1.63 (×2): empty", "1.76 (×2): empty", "1.84 (×2): empty"]}, "charge_correction_eV": 2.47, "nearest_atoms": ["Mo 0.00 0.00 -1.15", "S 1.82 -1.05 -1.96", "S -2.00 -0.99 -1.46", "S -0.14 2.23 -1.46", "S -0.38 0.22 1.36", "Sn 2.03 1.23 0.16", "Sn -0.05 -2.37 0.16", "Sn -2.39 1.38 1.07"], "next_states_found": [{"higher_by_eV": {"HSE06": 0.16}, "net_spin_μB": 2, "structure": "One Mo lies 1.22 Å from the sheet's middle plane, with 4 S at 2.21, 2.40, 2.42 and 2.45 Å and 3 Sn at 2.65, 3.02 and 3.30 Å. Of the host's atoms, these have drawn apart: S–Sn from 2.56 to 3.02 Å, S–Sn from 2.56 to 3.11 Å, S–Sn from 2.56 to 3.24 Å, S–Sn from 2.56 to 3.56 Å and S–Sn from 2.56 to 3.67 Å. The sheet bends by 0.3 Å across the cell."}]}, {"charge": 1, "method": "HSE06", "net_spin_μB": 1, "structure": "One Mo lies 1.18 Å from the sheet's middle plane, in a hollow, with 4 S at 2.20, 2.45 (×2) and 2.55 Å and 3 Sn at 2.64 (×2) and 3.12 Å. Of the host's atoms, these have drawn apart: S–Sn from 2.56 to 3.16 Å (×2) and S–Sn from 2.56 to 3.18 Å (×2).", "largest_moments_μB": ["Mo 0.89"], "Bader_charges_e": ["Mo +1.13"], "one_electron_levels_in_the_gap_eV": {"HSE06": ["0.47: up, filled, 68% on S, 19% on Mo, 13% on Sn", "0.54: up, filled, 55% on S, 38% on Mo, 7% on Sn", "0.58: up, filled, 67% on S, 19% on Sn, 15% on Mo", "2.39: up, empty, 52% on S, 26% on Mo, 22% on Sn", "0.62: down, filled, 67% on S, 17% on Mo, 16% on Sn", "0.71: down, filled, 65% on S, 21% on Sn, 14% on Mo", "2.36: down, empty, 48% on S, 30% on Mo, 22% on Sn"], "r²SCAN+rVV10 with spin–orbit coupling": ["0.46: filled", "0.55 (×2): filled", "0.65 (×2): filled", "1.74: empty", "1.79: empty"]}, "charge_correction_eV": 0.63, "nearest_atoms": ["Mo 0.00 0.00 -1.25", "S 1.80 -1.04 -1.95", "S -0.69 2.33 -1.61", "S -2.36 -0.57 -1.62", "S -0.52 0.30 1.23", "Sn -0.28 -2.25 0.10", "Sn 1.81 1.37 0.10", "Sn -2.44 1.41 0.10"]}, {"charge": 0, "method": "HSE06", "net_spin_μB": 2, "structure": "One Mo lies 1.06 Å from the sheet's middle plane, in line with a site of S on the sheet's far side along the normal, with 4 S at 2.33 and 2.48 (×3) Å and 3 Sn at 2.62 (×2) and 3.01 Å. Of the host's atoms, these have drawn apart: S–Sn from 2.56 to 3.09 Å, S–Sn from 2.56 to 3.10 Å and S–Sn from 2.56 to 3.22 Å (×2). The sheet bends by 0.2 Å across the cell.", "largest_moments_μB": ["Mo 1.54", "S 0.12", "S 0.05"], "Bader_charges_e": ["Mo +1.11"], "one_electron_levels_in_the_gap_eV": {"HSE06": ["0.68: up, filled, 59% on S, 29% on Mo, 12% on Sn", "0.73: up, filled, 68% on S, 20% on Mo, 12% on Sn", "0.78: up, filled, 60% on S, 24% on Mo, 17% on Sn", "1.46: up, filled, 53% on S, 34% on Mo, 13% on Sn", "0.90: down, filled, 64% on S, 23% on Sn, 13% on Mo", "1.10: down, filled, 69% on S, 20% on Sn, 11% on Mo"], "r²SCAN+rVV10 with spin–orbit coupling": ["0.70 (×2): filled", "0.73 (×2): filled", "1.40 (×2): filled"]}, "nearest_atoms": ["Mo 0.00 0.00 -1.17", "S -1.91 -1.10 -1.93", "S 0.46 0.27 1.24", "S 2.36 -0.59 -1.65", "S 0.66 2.34 -1.65", "Sn 0.19 -2.36 -0.04", "Sn -1.95 1.35 -0.04", "Sn 2.36 1.36 0.12"], "next_states_found": [{"higher_by_eV": {"HSE06": 0.0}, "net_spin_μB": 0, "structure": "One Mo lies 1.09 Å from the sheet's middle plane, in a hollow, with 4 S at 2.22, 2.46 (×2) and 2.57 Å and 3 Sn at 2.60 (×2) and 3.09 Å. Of the host's atoms, these have drawn apart: S–Sn from 2.56 to 3.15 Å (×2) and S–Sn from 2.56 to 3.24 Å (×2)."}, {"higher_by_eV": {"HSE06": 0.05}, "net_spin_μB": 0, "structure": "One Mo lies 0.09 Å from the sheet's middle plane, in line with a site of S along the normal, with 4 S at 2.09 and 2.61 (×3) Å and 3 Sn at 2.59 Å. Of the host's atoms, these have drawn apart: S–Sn from 2.56 to 3.24 Å (×2) and S–Sn from 2.56 to 3.25 Å. The sheet bends by 0.4 Å across the cell."}]}, {"charge": -1, "method": "HSE06", "net_spin_μB": 1, "structure": "One Mo lies 1.02 Å from the sheet's middle plane, in line with a site of S on the sheet's far side along the normal, with 4 S at 2.34, 2.44 (×2) and 2.53 Å and 3 Sn at 2.60 (×2) and 2.99 Å. Of the host's atoms, these have drawn apart: S–Sn from 2.56 to 3.11 Å, S–Sn from 2.56 to 3.12 Å and S–Sn from 2.56 to 3.25 Å (×2). The sheet bends by 0.2 Å across the cell.", "largest_moments_μB": ["Mo 0.95", "S 0.09"], "Bader_charges_e": ["Mo +1.00"], "one_electron_levels_in_the_gap_eV": {"HSE06": ["0.93: up, filled, 68% on S, 17% on Mo, 15% on Sn", "0.98: up, filled, 64% on S, 22% on Sn, 13% on Mo", "1.45: up, filled, 47% on Mo, 41% on S, 12% on Sn", "1.83: up, filled, 48% on S, 41% on Mo, 12% on Sn", "0.11: down, filled, 91% on S, 7% on Sn", "1.04: down, filled, 63% on S, 24% on Sn, 13% on Mo", "1.20: down, filled, 69% on S, 21% on Sn, 10% on Mo", "2.04: down, filled, 44% on S, 37% on Mo, 19% on Sn"], "r²SCAN+rVV10 with spin–orbit coupling": ["0.78: filled", "0.87 (×2): filled", "0.93: filled", "1.30: filled", "1.70: filled", "1.84: filled"]}, "charge_correction_eV": 0.57, "nearest_atoms": ["Mo 0.00 0.00 -1.05", "S -1.90 -1.09 -1.88", "S 2.31 -0.57 -1.57", "S 0.66 2.29 -1.56", "S 0.48 0.28 1.42", "Sn 0.15 -2.33 0.12", "Sn -1.94 1.30 0.12", "Sn 2.33 1.35 0.26"], "next_states_found": [{"higher_by_eV": {"HSE06": 0.14}, "net_spin_μB": 3, "structure": "One Mo lies 0.70 Å from the sheet's middle plane, in line with a site of S on the sheet's far side along the normal, with 4 S at 2.44 (×2) and 2.48 (×2) Å and 3 Sn at 2.62 (×2) and 2.73 Å. Of the host's atoms, these have drawn apart: S–Sn from 2.56 to 3.02 Å, S–Sn from 2.56 to 3.13 Å, S–Sn from 2.56 to 3.14 Å and S–Sn from 2.56 to 3.19 Å (×2). The sheet bends by 0.2 Å across the cell."}, {"higher_by_eV": {"HSE06": 0.18}, "net_spin_μB": 1, "structure": "One Mo lies 0.85 Å from the sheet's middle plane, in line with a site of S on the sheet's far side along the normal, with 4 S at 2.34 (×2), 2.51 and 2.60 Å and 3 Sn at 2.64 and 2.67 (×2) Å. Of the host's atoms, these have drawn apart: S–Sn from 2.56 to 3.14 Å, S–Sn from 2.56 to 3.16 Å and S–Sn from 2.56 to 3.28 Å (×2). The sheet bends by 0.2 Å across the cell."}]}], "lowest_neutral_shapes_of_the_search": [{"method": "r²SCAN+rVV10, roughly, in the small cell", "above_the_lowest_eV": 0.0, "net_spin_μB": 0, "structure": "One Mo lies 1.10 Å from the sheet's middle plane, in a hollow, with 4 S at 2.21, 2.45 (×2) and 2.61 Å and 3 Sn at 2.61 (×2) and 3.05 Å. Of the host's atoms, these have drawn apart: S–Sn from 2.57 to 3.18 Å (×2) and S–Sn from 2.57 to 3.23 Å (×2)."}, {"method": "r²SCAN+rVV10, roughly, in the small cell", "above_the_lowest_eV": 0.04, "net_spin_μB": 0, "structure": "One Mo lies in the sheet's middle plane, in line with a site of S along the normal, with 4 S at 2.12, 2.57 and 2.63 (×2) Å and 3 Sn at 2.57 Å. Of the host's atoms, these have drawn apart: S–Sn from 2.57 to 3.22 Å (×2) and S–Sn from 2.57 to 3.24 Å. The sheet bends by 0.1 Å across the cell."}, {"method": "r²SCAN+rVV10, roughly, in the small cell", "above_the_lowest_eV": 0.45, "net_spin_μB": 0, "structure": "One Sn lies 1.42 Å along the normal and 0.56 Å sideways from a site of Sn, with 3 S at 2.34, 2.41 and 2.54 Å and 1 Mo at 2.65 Å. From it, that site's other neighbours are 3 S at 3.01, 3.85 and 4.50 Å. One Mo lies 1.01 Å along the normal and 0.45 Å sideways from a site of Sn, with 4 S at 2.22, 2.31, 2.35 and 2.46 Å and 2 Sn at 2.65 and 3.25 Å. Of the host's atoms, these have drawn apart: S–Sn from 2.57 to 3.07 Å and S–Sn from 2.57 to 3.13 Å. The sheet bends by 0.3 Å across the cell."}], "the_same_neutral_atoms_as_another_defect": {"lower_by_eV": {"HSE06": 2.32, "r²SCAN+rVV10": 2.39}, "method": "HSE06", "net_spin_μB": 2, "structure": "One Sn lies 1.58 Å beyond the sheet's outer plane of atoms, in line with a site of S on the sheet's far side along the normal, with 3 S at 2.60 Å. One Mo lies 0.05 Å along the normal from a site of Sn, with 6 S at 2.44 (×2) and 2.50 (×4) Å."}, "run_times": ["r²SCAN+rVV10 single point in our DFT code (36 atoms): 12 s on 4 vCPUs (AMD EPYC).", "r²SCAN+rVV10 rough relaxations of the search, up to eight in turn, in our DFT code, 23 runs (37 atoms): 94 to 1,700 s each on 4 vCPUs (AMD EPYC 9755).", "relaxations with a learned potential, and not DFT (37 atoms): 6 s on one shared H100.", "r²SCAN+rVV10 single point in our DFT code, 7 runs (108 to 109 atoms): 27 to 149 s each on 16 vCPUs (AMD EPYC, AMD EPYC 9755).", "r²SCAN+rVV10 relaxation in our DFT code, 17 runs (109 atoms): 167 to 393 s each on 16 vCPUs (AMD EPYC 9755).", "HSE06 single point in our DFT code (108 atoms): 14 s on one H100.", "HSE06 relaxation in our DFT code, 17 runs (109 atoms): 14 to 39 s each on one H100.", "r²SCAN+rVV10 search for a lower electronic state in our DFT code, 9 runs (109 atoms): 286 to 876 s each on 16 vCPUs (AMD EPYC 9755).", "HSE06 search for a lower electronic state in our DFT code, 9 runs (109 atoms): 27 to 128 s each on one H100.", "screened hybrid single point in our DFT code (108 atoms): 26 s on one H200.", "screened hybrid single point with a search for a lower electronic state in our DFT code, 5 runs (109 atoms): 38 to 103 s each on one H100.", "rev-vdW-DF2 single point in our DFT code (108 atoms): 23 s on 16 vCPUs (AMD EPYC).", "rev-vdW-DF2 relaxation with a search for a lower electronic state in our DFT code, 5 runs (109 atoms): 159 to 505 s each on 16 vCPUs (AMD EPYC 9755).", "r²SCAN+rVV10 spin–orbit single point in our DFT code (108 atoms): 13 s on one H200.", "r²SCAN+rVV10 spin–orbit single point with a search for a lower electronic state in our DFT code, 5 runs (109 atoms): 16 to 28 s each on one H100."]}